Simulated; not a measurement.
{"material": "amorphous SiO₂/largely crystalline HfO₂ with an oxide layer of Li", "family": "dipole layers between amorphous silica and largely crystalline hafnia", "design": {"dopant": "Li", "codopant": null, "share": 50}, "added_cations_1e14_per_cm2": {"Li": 7.26}, "method": "Learned potentials made this structure. NEP89 quenched the two films, and PET-MAD relaxed them, and then, with every mass set to 25 u, melted the middle of the stack at 5000 K, held it at 3200 K for 4.5 ps, cooled it to 1400 K in 9 ps and then to 100 K, and relaxed it. r²SCAN at 500 eV (PAW, Γ point, dipole correction) then relaxed it for up to 12 steps, towards 0.12 eV/Å. Atoms tagged 0 stayed where the potentials put them, and those tagged 2 moved as one body. The undoped stacks' and crystalline oxides' values were calculated beforehand in the DFT code, with the same PAW files. A threshold shift is the vacuum step of a blank, which is the same stack with a layer of HfO₂, less this stack's.", "check_against_measurements": "This method missed its check: for six elements, differences between mean shifts were 0.32 V off, where 0.25 was allowed and predicting no change gives 0.44. That supports a large change's direction, and not its size. The other quantities are unchecked. No measured shift was compared for Li.", "limits": "There is no silicon channel, gate metal or fixed charge, and the layer was put at the interface by hand. The potentials have no explicit long-range electrostatics. PET-MAD's energies favour large dipoles more than r²SCAN's do, so it probably exaggerates differences between layers. The slab's free faces can set its gap. The melt's height is fixed by an assumed volume for each oxide, which the added thickness mostly repeats.", "note": "This is one small glass. Its step scatters from glass to glass by 0.6 to 1.2 V, depending on the layer, so only the mean of many is a prediction. A state's shares are as the DFT code divides it among the atoms, and another division would give other shares.", "zero_of_the_shifts": "The blank only adds HfO₂ to HfO₂, which should shift nothing, yet its vacuum step lies 0.26 ± 0.05 V from that of the stack with no layer, for an unknown cause. So the zero of these shifts is unsure by about that much, and those from the blank were mostly more negative than the measured ones.", "threshold_shift_of_all_cells_V": {"mean": -0.852, "standard_error": 0.079, "cells": 126, "mean_from_the_stack_with_no_layer": -0.586}, "r2SCAN": {"vacuum_step_hafnia_less_silica_eV": -0.673, "slab_gap_eV": 4.557, "highest_filled_state_shares": {"O": 0.95, "Si": 0.0, "Hf": 0.05, "Li": 0.0}, "lowest_empty_state_shares": {"O": 0.39, "Si": 0.0, "Hf": 0.61, "Li": 0.0}, "threshold_shift_V": -0.666, "largest_force_left_eV_per_angstrom": 0.058, "dopants": {"Li": {"effective_coordination_number": 2.79, "oxygen_bond_angstrom": 1.938, "share_of_its_oxygens_on_Si": 0.93, "share_of_its_oxygens_on_Hf": 0.36}}, "Si_O_Si_bridges": 40, "oxygens_on_one_Si": 16, "O_O_bonds": 0}, "structure_from_the_learned_potentials": {"cell_angstrom": [10.5, 10.5, 28.0], "elements": "O Si O O O O Si O O O Si O O O Si O O Si O Si O Si O O O Si O Si Si O Si Si O O O O Si O O O O O Si O O O O O Si Si Si Si O O O O O O O O Si O O Si Si Si O O Si O Si O Hf O O O Hf Hf Hf O O O Hf Hf O O O Hf Hf O O Hf O O O O Hf O O Hf Hf Hf O O O O O O Hf O Hf O O O O O Hf O Hf Hf O Hf O Hf O O O O O O Hf O Hf O O O O O Hf Hf O O O O O Li Li O Li Li Li Li O Li Li O", "tags": "101011110110010110111010100010111101110000100001001010100100000101101100222222211122122112121111122112221122211121212121212121212211221212111211111111111111", "positions_angstrom": [[4.168, 5.833, 12.311], [9.276, 6.598, 9.041], [1.322, 10.256, 10.574], [2.996, 5.014, 5.324], [7.342, 1.598, 11.395], [6.874, 6.797, 11.271], [4.466, 7.011, 13.369], [0.638, 2.656, 14.879], [1.563, 6.036, 7.055], [8.269, 5.228, 12.998], [2.178, 3.236, 14.816], [9.256, 2.443, 7.609], [2.486, 1.594, 9.049], [9.175, 10.48, 10.241], [8.118, 1.306, 7.498], [7.75, 4.185, 10.711], [3.116, 7.465, 14.116], [5.619, 5.34, 8.595], [3.508, 0.965, 11.408], [2.77, 0.343, 10.099], [7.892, 0.499, 13.99], [3.418, 9.474, 7.578], [3.037, 2.341, 13.733], [8.483, 7.932, 8.523], [6.003, 9.853, 15.344], [4.455, 5.193, 6.027], [5.246, 6.572, 5.665], [1.819, 4.564, 6.392], [8.775, 9.723, 13.522], [4.248, 5.209, 7.685], [4.146, 1.882, 12.62], [8.012, 5.572, 11.463], [1.854, 2.588, 18.701], [6.368, 2.059, 15.457], [0.328, 7.123, 8.988], [9.221, 6.29, 10.612], [10.437, 0.408, 11.18], [2.657, 4.312, 10.723], [0.644, 3.569, 8.896], [4.739, 2.2, 7.741], [10.146, 8.079, 6.614], [4.772, 8.794, 7.003], [6.617, 8.341, 11.711], [6.522, 4.073, 8.076], [7.016, 1.912, 6.464], [3.622, 9.763, 9.181], [6.17, 6.789, 8.123], [4.797, 3.243, 11.951], [5.922, 2.996, 6.985], [5.887, 7.631, 6.75], [7.591, 0.441, 10.365], [8.675, 8.676, 7.097], [0.136, 1.979, 11.418], [8.685, 10.321, 7.146], [10.058, 10.315, 12.691], [0.257, 4.085, 6.289], [2.465, 3.141, 6.913], [9.597, 8.036, 17.045], [2.119, 8.528, 7.431], [7.323, 1.287, 8.912], [10.026, 3.853, 7.742], [3.101, 0.407, 6.845], [5.366, 3.873, 5.725], [4.094, 4.614, 11.271], [0.922, 7.451, 7.494], [6.351, 0.716, 14.547], [5.22, 8.251, 12.556], [9.201, 5.213, 8.142], [9.288, 7.46, 15.542], [5.172, 5.026, 10.085], [3.167, 1.871, 7.593], [7.318, 8.254, 6.26], [9.787, 2.498, 21.146], [8.432, 9.502, 22.607], [3.182, 5.998, 22.616], [8.432, 5.997, 22.608], [9.8, 5.997, 21.139], [7.131, 4.245, 22.246], [9.8, 9.499, 21.138], [1.778, 8.214, 16.695], [9.412, 8.876, 14.735], [9.754, 0.745, 17.026], [1.885, 7.748, 22.246], [7.137, 7.748, 22.238], [2.146, 5.848, 17.468], [8.374, 0.762, 20.656], [5.982, 2.5, 22.674], [0.594, 2.385, 17.083], [8.325, 7.863, 18.601], [3.124, 4.24, 20.665], [0.007, 6.493, 15.089], [1.877, 0.75, 22.253], [9.174, 6.028, 18.972], [7.218, 9.793, 18.17], [4.363, 7.627, 16.831], [7.219, 2.357, 18.377], [5.516, 9.354, 17.207], [0.73, 2.498, 22.676], [5.653, 4.246, 20.861], [8.58, 4.164, 18.385], [3.124, 4.28, 18.353], [4.548, 5.998, 21.144], [0.404, 4.246, 20.863], [5.992, 6.003, 22.666], [2.53, 3.096, 16.417], [9.699, 2.482, 19.016], [3.136, 7.75, 20.662], [5.652, 0.752, 20.862], [4.536, 2.499, 21.153], [1.79, 0.605, 16.965], [3.083, 0.814, 18.523], [4.105, 6.003, 19.093], [5.993, 9.497, 22.668], [4.699, 0.787, 17.246], [5.663, 7.75, 20.85], [2.226, 4.808, 14.515], [7.13, 0.751, 22.245], [7.044, 4.551, 17.169], [4.547, 9.5, 21.146], [0.562, 9.579, 17.456], [3.173, 2.501, 22.634], [5.907, 6.106, 16.45], [8.374, 4.239, 20.657], [3.032, 7.672, 18.416], [0.74, 6.002, 22.67], [4.333, 9.379, 18.931], [3.181, 9.501, 22.618], [4.402, 2.622, 18.931], [0.404, 0.752, 20.863], [3.123, 0.762, 20.667], [5.666, 2.733, 17.19], [4.618, 4.497, 16.9], [1.879, 4.245, 22.252], [8.424, 2.5, 22.625], [1.854, 9.461, 18.93], [0.414, 7.749, 20.853], [6.59, 7.419, 17.827], [8.387, 7.75, 20.652], [8.463, 0.812, 18.569], [1.985, 6.552, 15.478], [9.613, 9.521, 19.06], [0.74, 9.495, 22.669], [9.871, 3.996, 16.905], [7.869, 6.73, 15.566], [7.85, 8.647, 12.747], [9.397, 3.132, 10.538], [6.677, 2.925, 9.976], [5.489, 6.376, 14.492], [9.815, 4.608, 15.01], [1.547, 2.871, 10.292], [7.212, 3.205, 12.326], [1.48, 5.158, 9.604], [5.295, 1.004, 13.334], [7.284, 6.475, 13.852], [10.484, 1.81, 13.353], [6.701, 9.551, 10.6]]}, "structure_after_r2SCAN": {"cell_angstrom": [10.5, 10.5, 28.0], "elements": "O Si O O O O Si O O O Si O O O Si O O Si O Si O Si O O O Si O Si Si O Si Si O O O O Si O O O O O Si O O O O O Si Si Si Si O O O O O O O O Si O O Si Si Si O O Si O Si O Hf O O O Hf Hf Hf O O O Hf Hf O O O Hf Hf O O Hf O O O O Hf O O Hf Hf Hf O O O O O O Hf O Hf O O O O O Hf O Hf Hf O Hf O Hf O O O O O O Hf O Hf O O O O O Hf Hf O O O O O Li Li O Li Li Li Li O Li Li O", "tags": "101011110110010110111010100010111101110000100001001010100100000101101100222222211122122112121111122112221122211121212121212121212211221212111211111111111111", "positions_angstrom": [[4.221, 5.889, 12.328], [9.276, 6.598, 9.041], [1.36, 10.276, 10.582], [2.996, 5.014, 5.324], [7.306, 1.509, 11.388], [7.036, 6.821, 11.555], [4.534, 7.131, 13.313], [0.778, 2.808, 14.808], [1.563, 6.036, 7.055], [8.553, 5.305, 13.116], [2.278, 3.463, 14.724], [9.256, 2.443, 7.609], [2.486, 1.594, 9.049], [9.237, 10.554, 10.181], [8.118, 1.306, 7.498], [7.841, 4.151, 10.907], [3.198, 7.638, 14.04], [5.619, 5.34, 8.595], [3.553, 1.019, 11.388], [2.801, 0.358, 10.105], [7.988, 0.835, 13.931], [3.418, 9.474, 7.578], [3.103, 2.544, 13.626], [8.483, 7.932, 8.523], [6.199, 10.104, 15.311], [4.455, 5.193, 6.027], [5.246, 6.572, 5.665], [1.819, 4.564, 6.392], [8.799, 10.0, 13.494], [4.248, 5.209, 7.685], [4.199, 1.988, 12.56], [8.152, 5.564, 11.595], [2.016, 2.874, 18.597], [6.442, 2.361, 15.332], [0.328, 7.123, 8.988], [9.252, 6.261, 10.598], [10.488, 0.497, 11.125], [2.728, 4.428, 10.645], [0.644, 3.569, 8.896], [4.739, 2.2, 7.741], [10.146, 8.079, 6.614], [4.772, 8.794, 7.003], [6.693, 8.412, 11.723], [6.522, 4.073, 8.076], [7.016, 1.912, 6.464], [3.622, 9.763, 9.181], [6.17, 6.789, 8.123], [4.857, 3.304, 11.83], [5.922, 2.996, 6.985], [5.887, 7.631, 6.75], [7.628, 0.415, 10.319], [8.675, 8.676, 7.097], [0.234, 2.065, 11.333], [8.685, 10.321, 7.146], [10.105, 10.478, 12.643], [0.257, 4.085, 6.289], [2.465, 3.141, 6.913], [9.764, 8.285, 16.958], [2.119, 8.528, 7.431], [7.323, 1.287, 8.912], [10.026, 3.853, 7.742], [3.101, 0.407, 6.845], [5.366, 3.873, 5.725], [4.151, 4.708, 11.252], [0.922, 7.451, 7.494], [6.44, 0.972, 14.505], [5.229, 8.353, 12.426], [9.201, 5.213, 8.142], [9.382, 7.753, 15.462], [5.267, 5.152, 10.115], [3.167, 1.871, 7.593], [7.318, 8.254, 6.26], [9.965, 2.804, 21.036], [8.61, 9.808, 22.496], [3.36, 6.304, 22.506], [8.61, 6.303, 22.498], [9.978, 6.303, 21.029], [7.308, 4.551, 22.135], [9.978, 9.805, 21.028], [1.929, 8.47, 16.568], [9.444, 9.201, 14.724], [9.911, 1.016, 16.911], [2.063, 8.054, 22.136], [7.315, 8.054, 22.128], [2.285, 6.123, 17.371], [8.552, 1.068, 20.546], [6.16, 2.806, 22.564], [0.726, 2.66, 16.98], [8.503, 8.15, 18.51], [3.302, 4.546, 20.555], [0.083, 6.811, 14.931], [2.055, 1.056, 22.143], [9.363, 6.316, 18.871], [7.405, 10.067, 18.123], [4.54, 7.938, 16.752], [7.406, 2.631, 18.236], [5.703, 9.632, 17.176], [0.908, 2.804, 22.566], [5.831, 4.552, 20.751], [8.761, 4.46, 18.26], [3.272, 4.564, 18.254], [4.726, 6.304, 21.034], [0.582, 4.552, 20.753], [6.17, 6.309, 22.556], [2.68, 3.382, 16.312], [9.878, 2.778, 18.895], [3.314, 8.056, 20.552], [5.83, 1.058, 20.752], [4.713, 2.805, 21.043], [1.956, 0.89, 16.864], [3.246, 1.11, 18.41], [4.268, 6.299, 18.976], [6.171, 9.803, 22.558], [4.878, 1.071, 17.174], [5.84, 8.056, 20.74], [2.252, 5.028, 14.392], [7.308, 1.057, 22.135], [7.187, 4.842, 17.096], [4.725, 9.806, 21.036], [0.74, 9.857, 17.334], [3.351, 2.807, 22.524], [6.032, 6.392, 16.401], [8.552, 4.545, 20.547], [3.189, 7.954, 18.295], [0.918, 6.308, 22.56], [4.497, 9.678, 18.846], [3.359, 9.807, 22.508], [4.574, 2.928, 18.822], [0.582, 1.058, 20.752], [3.3, 1.068, 20.557], [5.828, 3.035, 17.105], [4.761, 4.784, 16.807], [2.057, 4.551, 22.142], [8.602, 2.806, 22.515], [2.027, 9.741, 18.808], [0.592, 8.055, 20.743], [6.763, 7.697, 17.766], [8.565, 8.056, 20.542], [8.647, 1.096, 18.465], [2.029, 6.765, 15.385], [9.81, 9.812, 18.949], [0.918, 9.801, 22.559], [10.015, 4.288, 16.762], [7.978, 6.998, 15.479], [7.838, 8.931, 12.763], [9.585, 3.262, 10.444], [6.668, 2.934, 10.164], [5.596, 6.572, 14.427], [9.704, 4.99, 14.72], [1.663, 2.937, 10.26], [7.477, 3.008, 12.436], [1.495, 5.237, 9.578], [5.334, 1.141, 13.318], [7.382, 6.578, 13.793], [10.759, 1.92, 13.279], [6.804, 9.478, 10.478]]}, "run_times": ["melt and quench of 2 cells with the learned potential PET-MAD, 64 runs (156 atoms): 1,979 to 5,468 s each on 4 vCPUs (AMD EPYC, Intel Xeon).", "r²SCAN relaxation, 126 runs (156 atoms): 79 to 797 s each on 16 vCPUs (AMD EPYC, Intel Xeon).", "HSE06 single point, 4 runs (156 atoms): 360 to 636 s each on 16 vCPUs (AMD EPYC, Intel Xeon)."]}